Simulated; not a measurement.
{"formula": "TmNi2B2C", "space_group": "I4/mmm", "property": "relaxed structure and ground state", "method": {"name": "r²SCAN+D3", "program": "our DFT code", "in_general": "The crystal is relaxed with density functional theory in our DFT code, a plane-wave PAW code, using r²SCAN+D3, with spin. That is r²SCAN, a meta-GGA functional, with the D3(BJ) correction for dispersion forces. DFT starts from a learned potential's guess (PET-MAD or PET-OMat) where that lies near the starting structure, and from the starting structure too where the guess goes far. A few collinear magnetic orders are tried wherever a moment survives, and the relaxation keeps the starting symmetry unless such an order lowers it. All this is at 0 K, for perfectly ordered crystals, without zero-point energy, spin–orbit coupling or a Hubbard U. D3 adds an attraction between pairs of atoms, whose strength goes by their elements and their numbers of neighbours. It is used with Becke–Johnson damping and without its three-body term. D4 has one, but its pair terms differ too, since they depend on charges and have other fitted numbers. In the binding between layers, chains or molecules, that difference outweighed the triples in about half of 38 crystals that we compared. For some elements the pairs' strength can change abruptly with the number of neighbours, which put steps of up to 75 meV per atom in the energies of their measured crystals as we scaled the cells. Such steps turned up with Cr, Mn, Fe, Co, Ni, Ge, Mo, Tc, Ru, Pd, In, Sn, W, Re, Tl and Pb, though seldom with some of them.", "caveats": ["Holding 4f in the core leaves false steps in formation energy. Beyond La's own error against measurement, our sesquioxides in plain r²SCAN are bound too weakly by 0.4 eV for each Pr, 0.25 for Nd and 0.1 for Sm, and too strongly by up to 0.1 for Tb to Er and 0.2 for Tm.", "The steps are smaller in alloys. The energy above competing phases mostly cancels these steps. A frozen 4f shell overstates the lanthanides' contraction. In our r²SCAN tests against measured cells, insulators' volumes were typically 2% too large with Pr or Nd and 1 to 2% too small with Dy to Tm, against 0.5% too large with Y, La or Lu.", "Our PAW files hold the 4f electrons of Tm in the core, as those of a trivalent ion, so its 4f moments and levels are left out unless a method treats that shell by name."]}, "notes": ["Tm is calculated as trivalent, with its 4f electrons held in the core, so their moment and levels are left out. Its PAW file is pslibrary's, regenerated by Quantum ESPRESSO 7.5's atomic code with an added f projector that was set by agreement with VASP.", "Holding 4f in the core leaves false steps in formation energy. Beyond La's own error against measurement, our sesquioxides in plain r²SCAN are bound too weakly by 0.4 eV for each Pr, 0.25 for Nd and 0.1 for Sm, and too strongly by up to 0.1 for Tb to Er and 0.2 for Tm. Gd's and Lu's, with 4f in the valence, are 0.15 and 0.2 too weak on that scale. The steps are smaller in alloys. The energy above competing phases mostly cancels these steps. A frozen 4f shell overstates the lanthanides' contraction. In our r²SCAN tests against measured cells, insulators' volumes were typically 2% too large with Pr or Nd and 1 to 2% too small with Dy to Tm, against 0.5% too large with Y, La or Lu.", "The dispersion term of r²SCAN+D3 can change abruptly with an atom's number of neighbours. As we scaled measured crystals' cells, this put steps of up to 15 meV per atom in the energies of some with Ni. We didn't check this crystal or its elements' references for such a step. One could make its cell and energy wrong."], "values": {"volume_Å3_per_atom": 10.37, "density_g_per_cm3": 8.54, "formation_energy_eV_per_atom": -0.593, "band_gap_eV": 0.0, "magnetic_order_without_4f_moments": "none"}, "structure": {"cell": {"a": 3.45, "c": 10.451}, "sites": [["Tm", "2a", 0, 0, 0], ["Ni", "4d", 0, 0.5, 0.25], ["B", "4e", 0, 0, 0.358], ["C", "2b", 0, 0, 0.5]], "relaxed_in": "r²SCAN+D3", "starting_structure": "a calculated one from the Materials Project", "before_relaxation": {"space_group": "I4/mmm", "cell": {"a": 3.493, "c": 10.482}, "sites": [["Tm", "2a", 0, 0, 0], ["Ni", "4d", 0, 0.5, 0.25], ["B", "4e", 0, 0, 0.358], ["C", "2b", 0, 0, 0.5]]}}, "notes_on_the_results": {"notes": ["Relaxed TmNi₂B₂C: space group I4/mmm, 6 atoms in the primitive cell, 10.37 Å³ per atom, 8.54 g/cm³", "Neighbours: Tm has 4 C at 2.44 Å, 8 B at 2.86 Å, 8 Ni at 3.13 Å and 4 Tm at 3.45 Å. Ni has 4 B at 2.06 Å, 4 Ni at 2.44 Å and 4 Tm at 3.13 Å [NiB₄ tetrahedron, angles 107 to 114°]. B has 1 C at 1.48 Å and 4 Ni at 2.06 Å. C has 2 B at 1.48 Å (180° apart) and 4 Tm at 2.44 Å.", "Formation energy: −0.593 eV per atom, from hcp Tm (space group P6_3/mmc, with weak ferromagnetic 5d moments in r²SCAN+D3), ferromagnetic fcc Ni (space group Fm-3m), α-rhombohedral B (space group R-3m) and graphite (space group P6_3/mmc).", "Magnetism: no moments. No lower state came from starting with parallel or opposed spins. Tm's 4f moment is left out, since its 4f electrons are held in the core.", "Band gap (r²SCAN+D3): none, so it is a metal. The density of states at the Fermi level, averaged over about 0.1 eV, is 0.54 per eV per atom."]}, "run_times": {"this_calculation": ["Our DFT code, r²SCAN+D3 single point, 11 runs: from 5 s (6 atoms, 512 k-points, spin-polarised, light settings) to 28 s (12 atoms, 256 k-points, spin-polarised, light settings) on 4 vCPUs, summing to 1.8 min.", "Our DFT code, r²SCAN+D3 relaxation (6 atoms, 576 k-points, 6 steps): 14 s on 4 vCPUs (Intel Xeon).", "Our DFT code, r²SCAN+D3 single point with band energies (6 atoms, 800 k-points, bands at 278 k-points): 16 s on 4 vCPUs (Intel Xeon).", "s-dftd3, D3 dispersion energies at several volumes (6 atoms): 1 s on 4 vCPUs (AMD EPYC).", "Together these used 9.4 vCPU-minutes."]}}